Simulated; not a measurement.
{"formula": "Ti3RhN", "space_group": "Cmcm", "property": "relaxed structure and formation energy", "method": {"name": "r²SCAN", "program": "dft", "known_error": "On compounds other than oxides and halides in our tests, it missed measured formation enthalpies by 0.06 eV per atom and volumes by 1.6% on average. Its competing phases and elements may have used one too. Put on one zero, their energies agreed within 0.13 meV per atom in nine of ten, but about one magnetic run in fifty ended in another state."}, "notes": ["A learned potential took the relaxation's first steps, and DFT finished it. No distortion of lower symmetry was looked for, except any that an order of spins or orbitals brings, so the crystal may be unstable against one.", "The hull is built from a list of measured and predicted phases of these elements, in the same method. Most of those were relaxed by a learned potential and then loosely by DFT, which in a few left the potential's cell as it was.", "In our tests the cohesive energies of 22 transition metals missed by 0.4 eV per atom on average, and a compound carries its elements' errors in proportion.", "The states at the Fermi level are averaged over about 0.1 eV.", "A label such as Ti1 counts that element's sites, in the structure's order.", "The formation energy is relative to ω-Ti (lower in r²SCAN than its usual form), fcc Rh and N₂ molecules.", "Our list of phases has no other structure of this formula, so none was compared."], "values": {"formation_energy_eV_per_atom": -1.207, "energy_above_hull_meV_per_atom": 0, "cohesive_energy_eV_per_atom": 6.06, "band_gap_eV": 0.0, "states_at_fermi_level_per_eV_per_atom": 0.4, "unenhanced_sommerfeld_coefficient_mJ_per_K2_per_mol_of_atoms": 0.95, "density_g_per_cm3": 6.47, "volume_Å3_per_atom": 13.37, "magnetic_order": "none", "dimensions_of_bonding": 3, "is_polar": false, "nearest_neighbours_Å": {"Ti–N": 2.08, "Ti–Rh": 2.61}, "neighbours": {"Ti1": "2 N at 2.12 Å (151° apart), 2 Rh at 2.61 Å and 10 Ti (4 at 2.90, 2 at 2.98 and 4 at 3.02 Å)", "Ti2": "2 N at 2.08 Å (92° apart), 3 Rh (2 at 2.61 and 1 at 2.81 Å) and 10 Ti at 2.89 to 3.23 Å", "Rh": "8 Ti (6 at 2.61 and 2 at 2.81 Å) and 2 Rh at 2.98 Å", "N": "6 Ti (4 at 2.08 and 2 at 2.12 Å) [NTi₆ octahedron]"}, "lowest_mixture_of_other_formulas": [{"formula": "Ti2Rh", "space_group": "I4/mmm", "share_of_atoms": 0.48, "formation_energy_eV_per_atom": -0.667, "structure_is_from": "the Materials Project"}, {"formula": "Ti6N5", "space_group": "C2/m", "share_of_atoms": 0.44, "formation_energy_eV_per_atom": -1.854, "structure_is_from": "Alexandria"}, {"formula": "TiRh", "space_group": "Cmcm", "share_of_atoms": 0.08, "formation_energy_eV_per_atom": -0.814, "structure_is_by_analogy": true}], "energy_above_that_mixture_meV_per_atom": -6}, "structure": {"cell": {"a": 2.981, "b": 10.951, "c": 8.192}, "sites": [["Ti", "4c", 0, 0.0487, 0.25], ["Ti", "8f", 0, 0.3745, 0.0544], ["Rh", "4c", 0, 0.7446, 0.25], ["N", "4a", 0, 0, 0]], "relaxed_in": "r²SCAN", "before_relaxation": {"source": "a calculated one from the Alexandria database", "space_group": "Cmcm", "cell": {"a": 2.995, "b": 11.026, "c": 8.225}, "sites": [["Ti", "4c", 0, 0.0472, 0.25], ["Ti", "8f", 0, 0.3747, 0.0526], ["Rh", "4c", 0, 0.7448, 0.25], ["N", "4a", 0, 0, 0]]}}, "notes_on_the_results": {"notes": ["The relaxed crystal is itself among the listed phases, one from Alexandria.", "No lower state came from starting with parallel spins."]}, "run_times": {"relaxation_and_ground_state": ["The learned potential PET-MAD, first guess at the structure, which DFT may not use (10 atoms): 10 s on 4 vCPUs (AMD EPYC).", "r²SCAN single point, 5 runs (10 atoms): from 13 s (288 k-points, light settings) to 25 s (648 k-points) on 4 vCPUs (AMD EPYC), summing to 99 s.", "r²SCAN relaxation (10 atoms, 324 k-points, 5 steps): 10 s on 16 vCPUs (AMD EPYC).", "r²SCAN single point with band energies (10 atoms, 432 k-points, bands at 273 k-points): 15 s on 16 vCPUs (AMD EPYC).", "Together these used 14 vCPU-minutes."]}}